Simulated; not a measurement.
{"material": "amorphous Si₀.₆Ta₀.₄O₁.₆N₀.₄ on monolayer MoTe₂", "family": "amorphous insulators on monolayer channels", "design": {"channel": "MoTe2", "host": "Si", "guest": "Ta", "share": 0.4, "nitrogen": 0.2}, "what": "one cell of amorphous Si₀.₆Ta₀.₄O₁.₆N₀.₄", "formula": "Ta14N14O56Si21", "method": "Quenched from the melt with the learned potential PET-MAD, which also gave the vibrations, and relaxed with its cell in r²SCAN (our DFT code). The gap with vibrations is from one snapshot, so its difference from the gap at rest is noisy. A gap is at Γ. It passes over one filled level for every 20 anions, and up to as many empty ones that are spread over fewer than ten atoms. The optical permittivity is from r²SCAN in VASP.", "check_against_measurements": {"summary": "This method failed its check, against 20 barriers for holes by photoemission on MoS₂ and WS₂ of one or more layers. A change of insulator was 1.31 eV off (root mean square), where 0.5 was allowed and predicting no change gives 1.28. The values were 1.0 eV off, and the worst, one each of TiO₂ and ZnO, 2.5 eV. Three changes of channel on silica were 0.95 eV off, against 0.57. Six conduction edges by internal photoemission were from 0.4 eV too low to 1.4 eV too high. These figures are from before hydrogen was tethered to the anions in the melt. The channel's gap, which the barrier for electrons subtracts, is unchecked, as are the density, the permittivity and the bonds.", "properties": {}}, "caveats": ["By our own rule, a cell is partly crystallised if its cations' strongest Bragg peak is over half a perfect crystal's. Glassy ones have 0.15 to 0.4 of it, and some lie between.", "The hybrid's gaps of these glasses can miss those of real films by about 2 eV either way. Silica's is 9.9 eV against a measured 8.9 (Afanas'ev and Stesmans, 2000)."], "quench_ps": 13.8, "partly_crystallised": false, "density_g_cm3": 4.553, "optical_permittivity_zz": 3.134, "gap_ev": {"r2scan": 3.361, "hse06": 4.301, "dielectric_dependent_pbe0": 5.671, "dielectric_dependent_pbe0_with_vibrations": 5.574}, "cations": {"Si": {"anions_around": 4.048, "median_bond_angstrom": 1.645}, "Ta": {"anions_around": 5.429, "median_bond_angstrom": 1.961}}, "largest_force_left_ev_angstrom": 0.039, "structure_from_learned_potential": {"lattice_angstrom": [[11.545, 0.0, 0.0], [0.0, 11.545, 0.0], [0.0, 0.0, 11.545]], "sites_fractional": [["O", 0.7351, 0.7628, 0.6357], ["O", 0.5657, 0.0181, 0.4163], ["O", 0.7733, 0.5102, 0.206], ["O", 0.4589, 0.1909, 0.322], ["O", 0.9117, 0.7048, 0.4892], ["O", 0.4466, 0.7171, 0.0454], ["Si", 0.7751, 0.7364, 0.4995], ["Si", 0.7465, 0.2056, 0.5633], ["Ta", 0.6542, 0.572, 0.3072], ["Si", 0.0612, 0.0792, 0.8405], ["Si", 0.0415, 0.657, 0.5065], ["Si", 0.3591, 0.4856, 0.2531], ["Si", 0.6181, 0.0688, 0.0656], ["N", 0.7549, 0.866, 0.4216], ["O", 0.2636, 0.5289, 0.7333], ["O", 0.2646, 0.2035, 0.7299], ["Si", 0.8592, 0.9793, 0.4152], ["N", 0.8758, 0.9813, 0.2616], ["O", 0.2571, 0.5923, 0.9363], ["Ta", 0.7718, 0.26, 0.9042], ["O", 0.7938, 0.7893, 0.9004], ["O", 0.3075, 0.5852, 0.165], ["Ta", 0.6174, 0.897, 0.3149], ["Si", 0.1464, 0.4194, 0.4194], ["O", 0.4468, 0.3725, 0.5085], ["O", 0.7355, 0.1198, 0.9982], ["N", 0.4685, 0.5069, 0.8645], ["O", 0.628, 0.4133, 0.3534], ["O", 0.3955, 0.3737, 0.1749], ["O", 0.7808, 0.1758, 0.7089], ["Ta", 0.5385, 0.6373, 0.9389], ["Si", 0.3199, 0.4849, 0.8545], ["O", 0.0227, 0.7124, 0.8746], ["Ta", 0.9174, 0.7255, 0.9987], ["O", 0.6518, 0.5629, 0.0231], ["O", 0.9533, 0.0678, 0.935], ["N", 0.1961, 0.96, 0.3463], ["O", 0.6419, 0.9909, 0.1807], ["Si", 0.5018, 0.1401, 0.4473], ["O", 0.9882, 0.943, 0.4639], ["O", 0.5386, 0.9881, 0.9841], ["N", 0.2662, 0.3592, 0.9026], ["O", 0.3306, 0.0332, 0.2043], ["Ta", 0.1291, 0.6217, 0.7773], ["O", 0.226, 0.8285, 0.9778], ["O", 0.3841, 0.1389, 0.5244], ["O", 0.8269, 0.9523, 0.7264], ["Si", 0.2938, 0.2086, 0.8745], ["N", 0.6144, 0.7384, 0.2372], ["O", 0.0264, 0.8043, 0.2873], ["Si", 0.3207, 0.9076, 0.2805], ["O", 0.4308, 0.3402, 0.728], ["O", 0.5495, 0.185, 0.1034], ["Ta", 0.2205, 0.6926, 0.0665], ["N", 0.6065, 0.2139, 0.5217], ["O", 0.1434, 0.9675, 0.8232], ["O", 0.5865, 0.734, 0.8238], ["N", 0.6987, 0.6242, 0.4497], ["N", 0.8321, 0.0878, 0.5208], ["O", 0.0784, 0.5425, 0.4396], ["Si", 0.0871, 0.8696, 0.3963], ["N", 0.1946, 0.3416, 0.5294], ["O", 0.0947, 0.3661, 0.0983], ["O", 0.871, 0.5631, 0.9998], ["O", 0.7595, 0.3615, 0.0301], ["O", 0.6036, 0.4755, 0.6601], ["Si", 0.2411, 0.871, 0.8445], ["Ta", 0.4523, 0.7137, 0.22], ["Si", 0.5408, 0.4124, 0.7674], ["Ta", 0.4023, 0.2124, 0.1659], ["N", 0.4461, 0.8523, 0.3263], ["O", 0.2201, 0.762, 0.7608], ["Si", 0.1917, 0.0633, 0.2367], ["Ta", 0.7089, 0.846, 0.7713], ["O", 0.0693, 0.6692, 0.0887], ["Si", 0.0712, 0.2855, 0.2122], ["O", 0.4215, 0.1313, 0.8505], ["Si", 0.9147, 0.8413, 0.2101], ["O", 0.645, 0.3365, 0.8326], ["O", 0.3748, 0.9117, 0.8323], ["O", 0.3258, 0.1881, 0.0271], ["Si", 0.8722, 0.0699, 0.667], ["O", 0.0464, 0.6257, 0.6427], ["O", 0.11, 0.0271, 0.1319], ["Si", 0.7711, 0.4971, 0.0692], ["N", 0.4735, 0.5681, 0.2987], ["O", 0.5889, 0.9639, 0.7735], ["O", 0.8433, 0.7299, 0.1664], ["O", 0.9999, 0.0983, 0.7136], ["O", 0.2587, 0.4535, 0.3391], ["O", 0.066, 0.4824, 0.8498], ["Ta", 0.0961, 0.3455, 0.9342], ["O", 0.0546, 0.3557, 0.3293], ["O", 0.2849, 0.7979, 0.1966], ["O", 0.1921, 0.2038, 0.2429], ["Ta", 0.9498, 0.044, 0.1], ["Ta", 0.6075, 0.3897, 0.5122], ["Si", 0.4772, 0.0044, 0.8556], ["N", 0.1402, 0.185, 0.9009], ["N", 0.9518, 0.8813, 0.0695], ["O", 0.1313, 0.7642, 0.4777], ["O", 0.9677, 0.199, 0.175], ["O", 0.924, 0.2985, 0.8849], ["O", 0.7743, 0.3408, 0.5461], ["Ta", 0.3259, 0.2793, 0.5983]]}, "structure_after_r2scan": {"lattice_angstrom": [[11.442, 0.324, -0.055], [0.324, 11.679, -0.166], [-0.055, -0.166, 11.516]], "sites_fractional": [["O", 0.7392, 0.7594, 0.632], ["O", 0.5655, 0.0195, 0.411], ["O", 0.7807, 0.5106, 0.2033], ["O", 0.4497, 0.191, 0.3207], ["O", 0.9203, 0.7103, 0.4853], ["O", 0.4485, 0.708, 0.0494], ["Si", 0.7808, 0.7352, 0.4951], ["Si", 0.7403, 0.195, 0.5754], ["Ta", 0.6603, 0.5621, 0.3116], ["Si", 0.0529, 0.0905, 0.8471], ["Si", 0.0548, 0.6664, 0.4969], ["Si", 0.365, 0.4818, 0.2508], ["Si", 0.6225, 0.0602, 0.0698], ["N", 0.7551, 0.861, 0.4185], ["O", 0.2736, 0.5278, 0.7344], ["O", 0.2638, 0.2175, 0.7258], ["Si", 0.8512, 0.9749, 0.4183], ["N", 0.8627, 0.99, 0.2651], ["O", 0.2567, 0.5941, 0.9365], ["Ta", 0.7975, 0.2507, 0.9038], ["O", 0.7845, 0.7787, 0.8995], ["O", 0.31, 0.5826, 0.1663], ["Ta", 0.6131, 0.8899, 0.314], ["Si", 0.1511, 0.4233, 0.4117], ["O", 0.4468, 0.3792, 0.5135], ["O", 0.7492, 0.1114, 0.0366], ["N", 0.4732, 0.5011, 0.8739], ["O", 0.6421, 0.4089, 0.3641], ["O", 0.4003, 0.3702, 0.167], ["O", 0.7745, 0.1642, 0.7223], ["Ta", 0.5441, 0.6338, 0.9376], ["Si", 0.3249, 0.482, 0.8581], ["O", 0.0228, 0.7167, 0.8746], ["Ta", 0.9142, 0.7283, 0.9976], ["O", 0.6663, 0.5566, 0.0115], ["O", 0.9331, 0.1094, 0.9334], ["N", 0.1913, 0.9669, 0.3403], ["O", 0.6301, 0.9715, 0.1765], ["Si", 0.4988, 0.1424, 0.4449], ["O", 0.9855, 0.9421, 0.4614], ["O", 0.5626, 0.9894, 0.9653], ["N", 0.2663, 0.363, 0.9053], ["O", 0.3248, 0.0249, 0.1947], ["Ta", 0.1378, 0.6302, 0.7763], ["O", 0.2285, 0.8292, 0.991], ["O", 0.3821, 0.1452, 0.5233], ["O", 0.8208, 0.9423, 0.7405], ["Si", 0.2915, 0.2127, 0.8706], ["N", 0.6151, 0.7259, 0.2399], ["O", 0.0268, 0.8172, 0.2745], ["Si", 0.3192, 0.909, 0.2803], ["O", 0.4409, 0.3346, 0.734], ["O", 0.5408, 0.1718, 0.1053], ["Ta", 0.2207, 0.6934, 0.0707], ["N", 0.6036, 0.2126, 0.5216], ["O", 0.1334, 0.9731, 0.8529], ["O", 0.5804, 0.7293, 0.8204], ["N", 0.7073, 0.6235, 0.4497], ["N", 0.821, 0.0728, 0.5334], ["O", 0.0878, 0.5513, 0.4266], ["Si", 0.0884, 0.8758, 0.3868], ["N", 0.1954, 0.3507, 0.5261], ["O", 0.0795, 0.3654, 0.091], ["O", 0.8857, 0.5642, 0.0036], ["O", 0.7895, 0.3571, 0.0313], ["O", 0.6096, 0.4663, 0.6741], ["Si", 0.2384, 0.8764, 0.861], ["Ta", 0.4526, 0.7054, 0.2253], ["Si", 0.5501, 0.4017, 0.7789], ["Ta", 0.3917, 0.2108, 0.1638], ["N", 0.4455, 0.8499, 0.331], ["O", 0.2226, 0.7697, 0.7717], ["Si", 0.1828, 0.0617, 0.2243], ["Ta", 0.6997, 0.8373, 0.7684], ["O", 0.0686, 0.677, 0.0901], ["Si", 0.064, 0.2888, 0.2057], ["O", 0.4193, 0.1309, 0.8457], ["Si", 0.9086, 0.854, 0.2029], ["O", 0.6547, 0.324, 0.8462], ["O", 0.3697, 0.9184, 0.8492], ["O", 0.318, 0.1858, 0.0226], ["Si", 0.8647, 0.0525, 0.6773], ["O", 0.0694, 0.6414, 0.6332], ["O", 0.0888, 0.0302, 0.1291], ["Si", 0.7878, 0.4945, 0.0654], ["N", 0.4779, 0.5601, 0.3016], ["O", 0.5734, 0.9528, 0.7532], ["O", 0.8441, 0.7404, 0.1626], ["O", 0.9946, 0.0829, 0.7167], ["O", 0.2655, 0.4443, 0.3321], ["O", 0.0704, 0.4935, 0.8385], ["Ta", 0.0928, 0.3592, 0.9245], ["O", 0.0562, 0.3625, 0.3237], ["O", 0.2846, 0.7932, 0.2046], ["O", 0.1887, 0.2023, 0.2297], ["Ta", 0.9178, 0.0567, 0.1081], ["Ta", 0.6094, 0.3863, 0.5208], ["Si", 0.4762, 0.0034, 0.85], ["N", 0.1358, 0.1971, 0.8899], ["N", 0.929, 0.8973, 0.0598], ["O", 0.14, 0.7686, 0.4619], ["O", 0.9562, 0.2076, 0.1808], ["O", 0.9258, 0.3176, 0.856], ["O", 0.7734, 0.3251, 0.5626], ["Ta", 0.3278, 0.2882, 0.5986]]}, "run_times": ["r²SCAN and HSE06 on the channel in our DFT code, 2 runs (3 to 12 atoms): 17 to 235 s each on 16 vCPUs (AMD EPYC, Intel Xeon).", "melt, quench and vibrations of the glass with PET-MAD, 6 runs (105 atoms): 845 to 952 s each on 4 vCPUs (Intel Xeon).", "r²SCAN relaxation of the glass in our DFT code, 6 runs (105 atoms): 141 to 367 s each on 16 vCPUs (AMD EPYC, Intel Xeon).", "levels of the glass in our DFT code, once with HSE06 and twice with dielectric-dependent PBE0, 6 runs (105 atoms): 187 to 433 s each on 16 vCPUs (AMD EPYC, Intel Xeon).", "melt and quench of the film with PET-MAD, 16 runs (162 atoms): 2,442 to 3,248 s each on 4 vCPUs (AMD EPYC).", "relaxation of the sheet on the film with PET-MAD and D3, 16 runs (198 atoms): 333 to 951 s each on 4 vCPUs (AMD EPYC, Intel Xeon).", "r²SCAN+rVV10 relaxation of the stack in our DFT code, 16 runs (198 atoms): 106 to 210 s each on 16 vCPUs (AMD EPYC, Intel Xeon)."]}